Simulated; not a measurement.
{"formula": "LaAgO2", "space_group": "P6_3/mmc", "property": "Seebeck coefficient against doping and temperature", "of": {"carriers": "holes"}, "method": {"name": "Boltzmann equation at a constant relaxation time, on r²SCAN's bands with spin–orbit coupling", "program": "The DFT code and BoltzTraP2 26.3.1", "known_error": "In our only tests with gaps over 1 eV in r²SCAN, on three oxides and TiCoSb, whose gaps reach 2.2 eV, it fell short of all 14 measured coefficients, typically by a third. Our checks add no k-points between the lines that a note describes, so a value can occasionally be off by several times what they show, above all where many bands cross near an edge, as in a supercell."}, "notes": ["Each mass is that of one parabolic band with as many holes and the same conductivity or Seebeck coefficient.", "The values without an axis are for grains of all orientations side by side.", "While one sign of carrier conducts, the coefficient depends on how the relaxation time changes with energy, and not on its length. The second set of values has scattering in proportion to the density of states, which in doped crystals missed measurements by more, nearly always falling short, and sometimes had the wrong sign.", "Doping only moves the Fermi level in the static crystal's bands, which is crude at 10²¹ per cm³. Phonon drag and polarons are left out, and whether the crystal can be so doped or so heated isn't calculated.", "The remaining notes are on the crystal's structure and ground state.", "r²SCAN puts Cu's and Ag's filled d levels too high, so such a compound's gap is typically 0.8 to 1.5 eV too narrow, and can close."], "caution": "Some of these results are doubtful; see the notes after them.", "structure": {"cell": {"a": 3.82, "c": 12.306}, "sites": [["Ag", "2c", "1/3", "2/3", 0.25], ["La", "2a", 0, 0, 0], ["O", "4f", "1/3", "2/3", 0.0843]], "relaxed_in": "r²SCAN", "starting_structure": "a calculated one from the Materials Project"}, "values": {"net_doping_per_cm3": [1e+18, 1e+19, 1e+20, 1e+21], "seebeck_coefficient_microvolt_per_K": {"300 K": [758, 560, 362, 172], "600 K": [845, 647, 449, 255], "900 K": [894, 696, 497, 301]}, "seebeck_coefficient_with_scattering_by_density_of_states_microvolt_per_K": {"300 K": [718, 520, 323, 136], "600 K": [806, 608, 410, 218], "900 K": [864, 666, 468, 273]}, "seebeck_coefficient_by_axis_microvolt_per_K": {"a": {"300 K": [757, 558, 361, 170], "600 K": [834, 636, 438, 243], "900 K": [879, 680, 482, 286]}, "c": {"300 K": [null, null, null, null], "600 K": [null, null, null, null], "900 K": [null, null, 529, 333]}}, "conductivity_over_relaxation_time_1e18_per_ohm_m_s": {"300 K": [0.01, 0.1, 1.0, 9.4], "600 K": [0.0082, 0.082, 0.82, 7.9], "900 K": [0.0073, 0.073, 0.73, 7.2]}, "conductivity_over_relaxation_time_by_axis_1e18_per_ohm_m_s": {"a": {"300 K": [0.012, 0.12, 1.1, 11], "600 K": [0.0089, 0.089, 0.89, 8.5], "900 K": [0.0074, 0.074, 0.74, 7.2]}, "c": {"300 K": [null, null, null, null], "600 K": [null, null, null, null], "900 K": [null, null, 0.71, 7.1]}}, "fermi_level_below_the_valence_band_top_eV": {"300 K": [-0.17, -0.11, -0.05, 0.02], "600 K": [-0.39, -0.27, -0.15, -0.02], "900 K": [-0.63, -0.45, -0.28, -0.09]}, "conductivity_mass_in_electron_masses": {"300 K": [2.8, 2.8, 2.8, 3.0], "600 K": [3.4, 3.4, 3.4, 3.6], "900 K": [3.8, 3.8, 3.9, 3.9]}, "seebeck_mass_in_electron_masses": {"300 K": [7.8, 7.8, 7.8, 7.5], "600 K": [7.6, 7.6, 7.6, 7.6], "900 K": [7.4, 7.4, 7.4, 7.4]}, "highest_power_factor_over_relaxation_time_1e10_W_per_m_K2_s": {"300 K": 28, "600 K": 51, "900 K": 65}, "doping_at_that_power_factor_per_cm3": {"300 K": 1e+21, "600 K": 1e+21, "900 K": 1e+21}, "seebeck_coefficient_at_that_power_factor_microvolt_per_K": {"300 K": 172, "600 K": 255, "900 K": 301}, "gap_of_these_bands_eV": 3.22}, "ground_state": {"method": "r²SCAN", "program": "dft", "energy_above_hull_meV_per_atom": 23, "magnetic_order": "none"}, "notes_on_the_results": {"notes": ["The bands have a gap of 3.22 eV, against a gap of 3.31 eV without spin–orbit coupling. r²SCAN puts empty f bands too low and filled ones too high, so these results would be unreliable if the narrow f bands of La lay near a band edge, which this calculation doesn't tell.", "The sums count the calculated bands' states within 1.2 eV of the band edges, with BoltzTraP2's limit on the Fermi function's argument (fd._FD_XMAX) set to 60. For the second set, our script finds the mean squared velocity at each energy in bins of 0.005 meV, on up to eight randomly shifted k-meshes.", "BoltzTraP2 interpolated the bands from 245 k-points that symmetry leaves distinct, and misses further points near the edges by about 2 meV. The crystal's lattice planes lie up to 12.3 Å apart, so each k-point near a band edge was put on a line of 12 across the zone, at right angles to those planes. As a check, the sums were repeated with lines of half as many, and with a Fourier series that is smoother from one line to the next, each time with other random shifts. That changes the given tables of Seebeck coefficients and conductivities by 5% or less, with a coefficient's size taken as at least 86 μV/K and at most 500. Any that it changes by over 5%, or doesn't give, is null, as is an axis's coefficient wherever its conductivity is. So is any mass or power factor that rests on one, or itself changes by over 10%, or whose best doping isn't settled.", "The highest power factor is sought among the dopings of 10¹⁷ to 10²¹ per cm³ that give the coefficient the carriers' own sign, and leave the Fermi level within 0.5 eV of the gap. At 300, 600 and 900 K it is still rising at one of those limits."]}, "run_times": {"this_property": ["r²SCAN+SOC single point with band energies, 2 runs (8 atoms, 72 k-points): 10 s (bands at 28 k-points) and 14 s (bands at 99 k-points) on 16 vCPUs (AMD EPYC).", "r²SCAN+SOC single point with band energies (8 atoms, 72 k-points, bands at 160 k-points): 67 s on 4 vCPUs (Intel Xeon).", "BoltzTraP2, band interpolation and Boltzmann transport, 3 runs (8 atoms, 9 bands): from 15 s to 21 s (both of those: 245 irreducible k-points) on 4 vCPUs (Intel Xeon), summing to 51 s.", "Together these used 14 vCPU-minutes."]}}